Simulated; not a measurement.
{"material": "amorphous SiO₂/largely crystalline HfO₂ with an oxide layer of 75% Ge and 25% In", "family": "dipole layers between amorphous silica and largely crystalline hafnia", "design": {"dopant": "In", "codopant": "Ge", "share": 75}, "added_cations_1e14_per_cm2": {"Ge": 5.44, "In": 1.81}, "method": "Learned potentials made this structure. NEP89 quenched the two films, and PET-MAD relaxed them, and then, with every mass set to 25 u, melted the middle of the stack at 5000 K, held it at 3200 K for 4.5 ps, cooled it to 1400 K in 9 ps and then to 100 K, and relaxed it. r²SCAN at 500 eV (PAW, Γ point, dipole correction) then relaxed it for up to 12 steps, towards 0.12 eV/Å. Atoms tagged 0 stayed where the potentials put them, and those tagged 2 moved as one body. The undoped stacks' and crystalline oxides' values were calculated beforehand in the DFT code, with the same PAW files. A threshold shift is the vacuum step of a blank, which is the same stack with a layer of HfO₂, less this stack's.", "check_against_measurements": "This method missed its check: for six elements, differences between mean shifts were 0.32 V off, where 0.25 was allowed and predicting no change gives 0.44. That supports a large change's direction, and not its size. The other quantities are unchecked. No measured shift was compared for Ge. No measured shift was compared for In.", "limits": "There is no silicon channel, gate metal or fixed charge, and the layer was put at the interface by hand. The potentials have no explicit long-range electrostatics. PET-MAD's energies favour large dipoles more than r²SCAN's do, so it probably exaggerates differences between layers. The slab's free faces can set its gap. The melt's height is fixed by an assumed volume for each oxide, which the added thickness mostly repeats.", "note": "This is one small glass. Its step scatters from glass to glass by 0.6 to 1.2 V, depending on the layer, so only the mean of many is a prediction. A state's shares are as the DFT code divides it among the atoms, and another division would give other shares.", "zero_of_the_shifts": "The blank only adds HfO₂ to HfO₂, which should shift nothing, yet its vacuum step lies 0.26 ± 0.05 V from that of the stack with no layer, for an unknown cause. So the zero of these shifts is unsure by about that much, and those from the blank were mostly more negative than the measured ones. This layer's mean shift is negative from the blank and positive from the stack with no layer, so the calculation doesn't show which way it moves a threshold.", "threshold_shift_of_all_cells_V": {"mean": -0.107, "standard_error": 0.071, "cells": 124, "mean_from_the_stack_with_no_layer": 0.168}, "r2SCAN": {"vacuum_step_hafnia_less_silica_eV": -2.352, "slab_gap_eV": 3.466, "highest_filled_state_shares": {"O": 0.95, "Si": 0.02, "Hf": 0.01, "In": 0.01, "Ge": 0.0}, "lowest_empty_state_shares": {"O": 0.56, "Si": 0.01, "Hf": 0.17, "In": 0.1, "Ge": 0.15}, "threshold_shift_V": 0.575, "largest_force_left_eV_per_angstrom": 0.091, "dopants": {"Ge": {"effective_coordination_number": 4.39, "oxygen_bond_angstrom": 1.799, "share_of_its_oxygens_on_Si": 0.38, "share_of_its_oxygens_on_Hf": 0.46}, "In": {"effective_coordination_number": 4.73, "oxygen_bond_angstrom": 2.133, "share_of_its_oxygens_on_Si": 0.3, "share_of_its_oxygens_on_Hf": 0.5}}, "Si_O_Si_bridges": 41, "oxygens_on_one_Si": 14, "O_O_bonds": 0}, "structure_from_the_learned_potentials": {"cell_angstrom": [10.5, 10.5, 30.0], "elements": "O O Si O Si Si Si O O O O Si O O O O O O O Si O Si O Si O Si Si O O Si O Si O O O O O Si O O Si O Si Si O O Si O O O O Si Si O O O Si O Si O O O O O O O O Si O Si Si O O O O O Hf O O Hf Hf Hf O O Hf O O O O O Hf O O Hf Hf Hf Hf O O O O O Hf O Hf O O O Hf O O O O O O O Hf Hf Hf Hf Hf O Hf Hf O O O O O O Hf O O Hf O O O Hf O O Hf O O O In O O O Ge O O O O O In Ge O Ge O O O O O O Ge Ge Ge", "tags": "10101110010010010110101010010010010000111011101000000100111001110110001011212111111121122221121212111121122121122222111111212111111121111221111111111111111111111111111", "positions_angstrom": [[3.776, 9.947, 12.086], [4.858, 1.587, 7.881], [5.078, 6.948, 9.736], [4.294, 5.002, 6.96], [9.41, 4.007, 15.158], [0.927, 7.945, 14.435], [9.957, 4.158, 12.336], [9.667, 4.363, 6.364], [8.791, 8.791, 8.507], [0.414, 3.484, 15.442], [9.619, 6.216, 8.027], [8.195, 3.984, 6.985], [6.11, 8.094, 10.25], [8.882, 0.385, 5.413], [7.023, 5.058, 6.629], [7.426, 2.218, 10.616], [2.601, 3.229, 6.148], [4.828, 9.666, 14.612], [7.124, 4.864, 10.931], [2.325, 1.642, 6.249], [1.688, 6.597, 14.83], [7.65, 1.052, 6.258], [0.777, 3.221, 12.512], [9.894, 7.629, 8.764], [6.09, 8.291, 19.206], [5.708, 5.776, 7.216], [1.197, 8.036, 6.488], [5.181, 3.597, 12.285], [0.794, 8.129, 8.085], [0.125, 5.529, 6.934], [6.016, 8.757, 12.761], [8.999, 10.402, 8.513], [2.305, 1.253, 7.852], [3.513, 1.272, 10.227], [0.942, 1.291, 5.506], [7.701, 0.554, 7.81], [5.988, 5.991, 8.804], [3.509, 1.893, 8.759], [7.381, 10.135, 11.149], [7.592, 8.292, 15.006], [2.964, 0.797, 11.668], [0.524, 9.231, 5.635], [7.019, 8.616, 11.469], [5.064, 10.062, 13.07], [8.376, 3.284, 16.211], [8.339, 3.732, 8.582], [4.82, 2.359, 13.222], [3.242, 3.494, 8.768], [4.696, 9.592, 7.325], [5.389, 7.23, 6.555], [7.774, 2.646, 6.206], [4.857, 0.524, 6.623], [4.173, 8.086, 7.232], [10.215, 7.453, 10.335], [3.883, 7.493, 8.726], [3.593, 0.827, 5.64], [7.99, 3.692, 10.188], [4.032, 7.666, 15.947], [9.832, 7.255, 11.891], [1.544, 5.079, 7.594], [6.196, 0.616, 5.725], [9.189, 1.131, 12.425], [5.033, 2.622, 14.773], [8.25, 7.685, 11.925], [0.556, 6.672, 5.867], [9.367, 0.561, 9.917], [1.369, 0.582, 11.696], [10.387, 0.167, 5.993], [2.803, 8.039, 6.372], [2.924, 4.26, 7.363], [8.317, 0.942, 11.083], [10.269, 0.291, 7.603], [5.052, 2.881, 21.063], [8.536, 1.065, 21.756], [6.09, 4.554, 22.764], [2.524, 9.854, 21.855], [1.815, 6.3, 23.74], [5.012, 6.253, 21.238], [3.304, 1.9, 12.819], [1.768, 6.428, 19.643], [8.548, 7.113, 16.307], [4.663, 9.717, 19.037], [0.488, 8.372, 19.729], [8.517, 8.081, 21.745], [9.5, 1.051, 23.518], [5.897, 2.266, 17.002], [3.551, 4.36, 16.02], [6.088, 1.053, 22.771], [8.286, 2.801, 23.865], [3.145, 8.052, 23.702], [6.978, 6.306, 22.145], [5.807, 9.902, 17.324], [10.079, 3.191, 19.542], [1.816, 9.797, 23.744], [4.078, 7.971, 21.9], [6.979, 2.802, 22.146], [2.017, 2.668, 19.427], [8.284, 6.296, 23.861], [0.453, 1.088, 14.453], [10.187, 8.208, 15.528], [0.202, 0.656, 16.932], [2.864, 1.49, 15.925], [9.502, 4.552, 23.505], [5.968, 0.71, 19.471], [5.747, 2.665, 19.045], [3.141, 1.05, 23.691], [0.064, 2.794, 22.802], [3.209, 8.2, 20.013], [6.979, 9.804, 22.149], [8.477, 4.544, 21.745], [2.583, 6.359, 21.868], [8.284, 9.798, 23.871], [0.063, 6.299, 22.805], [0.062, 9.797, 22.814], [6.088, 8.053, 22.772], [0.776, 4.547, 24.578], [3.901, 4.584, 21.803], [4.042, 1.065, 21.89], [5.93, 6.364, 18.464], [8.705, 4.674, 19.626], [5.78, 7.642, 14.804], [1.427, 2.853, 17.671], [9.501, 8.052, 23.514], [9.052, 7.731, 19.652], [3.143, 4.553, 23.69], [9.27, 5.575, 15.382], [1.803, 9.277, 14.591], [0.646, 0.945, 19.97], [7.605, 2.752, 20.174], [7.817, 0.608, 15.221], [2.853, 6.121, 16.442], [5.013, 9.753, 21.298], [0.775, 1.052, 24.587], [9.176, 1.399, 19.79], [8.699, 6.225, 18.172], [2.54, 4.536, 20.087], [8.162, 9.841, 19.961], [1.814, 2.799, 23.738], [0.774, 8.046, 24.586], [7.484, 6.367, 20.225], [1.805, 9.826, 19.816], [10.29, 5.991, 20.08], [3.903, 2.813, 18.25], [2.666, 2.725, 21.886], [3.212, 9.735, 15.933], [10.146, 5.746, 12.345], [8.546, 8.733, 17.769], [5.721, 1.026, 12.859], [5.75, 5.2, 12.02], [0.21, 8.104, 12.948], [3.282, 0.912, 19.962], [4.024, 6.162, 18.307], [6.471, 6.626, 16.556], [5.905, 6.098, 13.5], [9.636, 10.191, 15.445], [7.49, 1.805, 16.376], [8.991, 3.744, 13.59], [0.37, 1.53, 12.773], [1.413, 6.403, 17.768], [4.584, 6.098, 11.022], [2.876, 9.778, 18.007], [9.452, 3.771, 10.859], [6.628, 4.463, 18.72], [8.102, 1.057, 17.966], [1.06, 1.98, 16.151], [4.129, 2.761, 16.324], [7.28, 9.88, 18.334]]}, "structure_after_r2SCAN": {"cell_angstrom": [10.5, 10.5, 30.0], "elements": "O O Si O Si Si Si O O O O Si O O O O O O O Si O Si O Si O Si Si O O Si O Si O O O O O Si O O Si O Si Si O O Si O O O O Si Si O O O Si O Si O O O O O O O O Si O Si Si O O O O O Hf O O Hf Hf Hf O O Hf O O O O O Hf O O Hf Hf Hf Hf O O O O O Hf O Hf O O O Hf O O O O O O O Hf Hf Hf Hf Hf O Hf Hf O O O O O O Hf O O Hf O O O Hf O O Hf O O O In O O O Ge O O O O O In Ge O Ge O O O O O O Ge Ge Ge", "tags": "10101110010010010110101010010010010000111011101000000100111001110110001011212111111121122221121212111121122121122222111111212111111121111221111111111111111111111111111", "positions_angstrom": [[3.647, 10.0, 12.11], [4.858, 1.587, 7.881], [5.062, 6.94, 9.726], [4.294, 5.002, 6.96], [9.094, 4.016, 15.177], [0.811, 8.015, 14.478], [9.809, 4.181, 12.396], [9.667, 4.363, 6.364], [8.791, 8.791, 8.507], [0.006, 3.339, 15.53], [9.619, 6.216, 8.027], [8.195, 3.984, 6.985], [6.067, 8.103, 10.236], [8.882, 0.385, 5.413], [7.023, 5.058, 6.629], [7.357, 2.241, 10.572], [2.601, 3.229, 6.148], [4.746, 9.713, 14.597], [7.099, 4.878, 10.932], [2.325, 1.642, 6.249], [1.479, 6.63, 14.925], [7.65, 1.052, 6.258], [0.594, 3.227, 12.693], [9.894, 7.629, 8.764], [5.874, 8.359, 19.195], [5.708, 5.776, 7.216], [1.197, 8.036, 6.488], [5.118, 3.664, 12.344], [0.794, 8.129, 8.085], [0.125, 5.529, 6.934], [5.928, 8.832, 12.732], [8.999, 10.402, 8.513], [2.305, 1.253, 7.852], [3.448, 1.26, 10.22], [0.942, 1.291, 5.506], [7.701, 0.554, 7.81], [5.988, 5.991, 8.804], [3.509, 1.893, 8.759], [7.271, 10.184, 11.103], [7.533, 8.464, 15.012], [2.837, 0.84, 11.653], [0.524, 9.231, 5.635], [6.945, 8.666, 11.449], [4.954, 10.125, 13.057], [7.904, 3.417, 16.143], [8.339, 3.732, 8.582], [4.656, 2.421, 13.22], [3.242, 3.494, 8.768], [4.696, 9.592, 7.325], [5.389, 7.23, 6.555], [7.774, 2.646, 6.206], [4.857, 0.524, 6.623], [4.173, 8.086, 7.232], [10.175, 7.459, 10.349], [3.883, 7.493, 8.726], [3.593, 0.827, 5.64], [7.959, 3.705, 10.178], [3.933, 7.628, 15.826], [9.753, 7.283, 11.902], [1.544, 5.079, 7.594], [6.196, 0.616, 5.725], [9.051, 1.14, 12.429], [4.726, 2.658, 14.788], [8.178, 7.752, 11.922], [0.556, 6.672, 5.867], [9.326, 0.563, 9.928], [1.239, 0.637, 11.708], [10.387, 0.167, 5.993], [2.803, 8.039, 6.372], [2.924, 4.26, 7.363], [8.234, 0.966, 11.049], [10.269, 0.291, 7.603], [4.672, 2.891, 21.076], [8.169, 1.088, 21.794], [5.699, 4.573, 22.8], [2.136, 9.865, 21.891], [1.424, 6.32, 23.777], [4.613, 6.279, 21.333], [3.16, 1.993, 12.751], [1.288, 6.458, 19.791], [8.448, 7.188, 16.317], [4.28, 9.677, 19.085], [0.068, 8.402, 19.824], [8.105, 8.121, 21.783], [9.109, 1.071, 23.555], [5.492, 2.277, 17.015], [3.144, 4.328, 16.064], [5.697, 1.073, 22.808], [7.895, 2.821, 23.902], [2.753, 8.071, 23.738], [6.587, 6.326, 22.182], [5.338, 9.917, 17.331], [9.668, 3.223, 19.523], [1.424, 9.817, 23.781], [3.684, 7.996, 21.949], [6.587, 2.822, 22.182], [1.763, 2.672, 19.447], [7.893, 6.315, 23.897], [0.207, 0.958, 14.486], [10.072, 8.293, 15.573], [-0.319, 0.603, 16.941], [2.557, 1.44, 15.969], [9.111, 4.572, 23.542], [5.608, 0.689, 19.482], [5.451, 2.668, 19.038], [2.749, 1.069, 23.728], [-0.328, 2.813, 22.839], [2.838, 8.208, 20.051], [6.587, 9.823, 22.185], [8.088, 4.573, 21.787], [2.174, 6.386, 21.91], [7.892, 9.817, 23.908], [-0.329, 6.319, 22.841], [-0.329, 9.817, 22.85], [5.696, 8.073, 22.809], [0.384, 4.566, 24.615], [3.521, 4.601, 21.83], [3.65, 1.071, 21.924], [5.858, 6.402, 18.333], [8.342, 4.696, 19.673], [5.696, 7.724, 14.742], [1.078, 2.67, 17.733], [9.109, 8.071, 23.551], [8.614, 7.842, 19.693], [2.751, 4.573, 23.727], [9.105, 5.586, 15.467], [1.782, 9.275, 14.574], [0.279, 0.96, 20.013], [7.224, 2.764, 20.25], [7.414, 0.735, 15.174], [2.682, 6.16, 16.492], [4.643, 9.758, 21.328], [0.384, 1.071, 24.624], [8.817, 1.422, 19.8], [8.342, 6.342, 18.213], [2.191, 4.588, 20.116], [7.826, 9.918, 19.974], [1.423, 2.818, 23.775], [0.383, 8.066, 24.622], [7.087, 6.384, 20.259], [1.416, 9.841, 19.79], [9.865, 6.025, 20.144], [3.57, 2.847, 18.338], [2.28, 2.733, 21.914], [3.155, 9.722, 15.959], [10.012, 5.768, 12.372], [8.182, 8.84, 17.773], [5.578, 1.101, 12.865], [5.729, 5.231, 12.012], [0.091, 8.136, 12.988], [2.932, 0.869, 19.983], [4.0, 6.178, 18.156], [6.397, 6.697, 16.426], [5.902, 6.18, 13.46], [9.148, 10.159, 15.374], [7.102, 1.905, 16.346], [8.735, 3.833, 13.585], [0.226, 1.515, 12.832], [1.277, 6.457, 17.895], [4.556, 6.097, 11.008], [2.526, 9.737, 18.017], [9.401, 3.753, 10.897], [6.409, 4.447, 18.665], [7.641, 1.178, 17.985], [0.688, 1.833, 16.19], [3.774, 2.749, 16.32], [6.865, 9.948, 18.351]]}, "run_times": ["melt and quench of 2 cells with the learned potential PET-MAD, 64 runs (167 atoms): 2,345 to 8,513 s each on 4 vCPUs (AMD EPYC, Intel Xeon).", "r²SCAN relaxation, 126 runs (167 atoms): 116 to 744 s each on 16 vCPUs (AMD EPYC, Intel Xeon).", "HSE06 single point, 4 runs (167 atoms): 436 to 985 s each on 16 vCPUs (AMD EPYC, Intel Xeon).", "r²SCAN relaxation (167 atoms): 988 s on 16 vCPUs (Intel Xeon)."]}